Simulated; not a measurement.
{"formula": "Zn6Ga8Sn", "space_group": "R-3", "property": "plasma frequency and Fermi velocity", "method": {"name": "r²SCAN", "program": "The DFT code and BoltzTraP2 26.3.1", "known_error": "In our tests on 28 metals, its plasma frequencies missed the measured ones by 13% in the median and were mostly too high, most of all in the magnets Fe and FeSn, at 1.7 and 2.6 times the measured."}, "notes": ["The sums over the Fermi surface are at 300 K, without spin–orbit coupling. The plasma frequency is Drude's, unscreened. All electrons are taken to have one mean free path λ, which isn't calculated. Correlations that make electrons heavier are left out.", "The remaining notes are on the crystal's structure and ground state.", "r²SCAN puts grey tin, the reference for Sn, about 0.1 eV per atom too far below white tin, the metal (against the real difference in Mehl et al., arXiv:2010.07168). So a metal's formation energy can be about 0.1 eV too high for each Sn atom, as our fit to measured intermetallics also finds, with a wide scatter. That changes its energy above the hull only where elemental Sn is a competing phase."], "caution": "Some of these results are doubtful; see the notes after them.", "structure": {"cell": {"a": 8.023, "c": 14.231}, "sites": [["Zn", "18f", -0.0074, 0.1915, 0.3651], ["Ga", "6c", 0, 0, 0.2083], ["Ga", "18f", 0.0086, 0.6767, 0.132], ["Sn", "3a", 0, 0, 0]], "relaxed_in": "r²SCAN", "starting_structure": "a calculated one from the Alexandria database"}, "values": {"plasma_frequency_eV": 6.84, "rms_fermi_velocity_1e5_m_per_s": 10.0, "resistivity_times_mean_free_path_1e-16_ohm_m2": 11.3, "lowest_plasma_frequency_eV": 5.26, "highest_plasma_frequency_eV": 7.51, "resistivity_times_mean_free_path_along_best_axis_1e-16_ohm_m2": 9.71, "resistivity_times_mean_free_path_along_worst_axis_1e-16_ohm_m2": 16.8}, "ground_state": {"method": "r²SCAN", "program": "dft", "energy_above_hull_meV_per_atom": 107, "magnetic_order": "none"}, "notes_on_the_results": {"notes": ["The plasma frequency is 7.51 eV in the ab plane and 5.26 along c, with a root mean square of 6.84. On their own k-mesh, these sums have 0.32 states per eV and atom at the Fermi level.", "The resistivity times λ is 9.71 × 10⁻¹⁶ Ω m² in the ab plane and 16.8 along c, with a harmonic mean of 11.3.", "A check of the slopes at some points suggests that the interpolation makes the plasma frequency about 3% too low."]}, "run_times": {"this_property": ["r²SCAN single point with band energies, 15 runs (15 atoms, 175 k-points): from 13 s (bands at 122 k-points) to 2.8 min (bands at 1,881 k-points) on 16 vCPUs, summing to 18 min.", "BoltzTraP2, band interpolation and Boltzmann transport, 5 runs (15 atoms): from 16 s (8 bands, 60 irreducible k-points) to 1.7 min (9 bands, 2,892 irreducible k-points) on 4 vCPUs (AMD EPYC), summing to 3.4 min.", "BoltzTraP2, band interpolation and Boltzmann transport (15 atoms, 9 bands, 7,526 irreducible k-points): 3.2 min on 32 vCPUs (AMD EPYC).", "Together these used 6.8 vCPU-hours."]}}